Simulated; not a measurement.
{"material": "amorphous SiO₂/largely crystalline HfO₂ with an oxide layer of 75% Nb and 25% Mg", "family": "dipole layers between amorphous silica and largely crystalline hafnia", "design": {"dopant": "Mg", "codopant": "Nb", "share": 75}, "added_cations_1e14_per_cm2": {"Mg": 1.81, "Nb": 5.44}, "method": "Learned potentials made this structure. NEP89 quenched the two films, and PET-MAD relaxed them, and then, with every mass set to 25 u, melted the middle of the stack at 5000 K, held it at 3200 K for 4.5 ps, cooled it to 1400 K in 9 ps and then to 100 K, and relaxed it. r²SCAN at 500 eV (PAW, Γ point, dipole correction) then relaxed it for up to 12 steps, towards 0.12 eV/Å. Atoms tagged 0 stayed where the potentials put them, and those tagged 2 moved as one body. The undoped stacks' and crystalline oxides' values were calculated beforehand in the DFT code, with the same PAW files. A threshold shift is the vacuum step of a blank, which is the same stack with a layer of HfO₂, less this stack's.", "check_against_measurements": "This method missed its check: for six elements, differences between mean shifts were 0.32 V off, where 0.25 was allowed and predicting no change gives 0.44. That supports a large change's direction, and not its size. The other quantities are unchecked. No measured shift was compared for Nb.", "limits": "There is no silicon channel, gate metal or fixed charge, and the layer was put at the interface by hand. The potentials have no explicit long-range electrostatics. PET-MAD's energies favour large dipoles more than r²SCAN's do, so it probably exaggerates differences between layers. The slab's free faces can set its gap. The melt's height is fixed by an assumed volume for each oxide, which the added thickness mostly repeats.", "note": "This is one small glass. Its step scatters from glass to glass by 0.6 to 1.2 V, depending on the layer, so only the mean of many is a prediction. A state's shares are as the DFT code divides it among the atoms, and another division would give other shares.", "zero_of_the_shifts": "The blank only adds HfO₂ to HfO₂, which should shift nothing, yet its vacuum step lies 0.26 ± 0.05 V from that of the stack with no layer, for an unknown cause. So the zero of these shifts is unsure by about that much, and those from the blank were mostly more negative than the measured ones. This layer's mean shift is negative from the blank and positive from the stack with no layer, so the calculation doesn't show which way it moves a threshold.", "threshold_shift_of_all_cells_V": {"mean": -0.23, "standard_error": 0.07, "cells": 128, "mean_from_the_stack_with_no_layer": 0.035}, "r2SCAN": {"vacuum_step_hafnia_less_silica_eV": -1.102, "slab_gap_eV": 3.365, "highest_filled_state_shares": {"Si": 0.0, "O": 0.95, "Hf": 0.05, "Nb": 0.01, "Mg": 0.0}, "lowest_empty_state_shares": {"Si": 0.01, "O": 0.32, "Hf": 0.05, "Nb": 0.62, "Mg": 0.0}, "threshold_shift_V": -0.317, "largest_force_left_eV_per_angstrom": 0.098, "dopants": {"Mg": {"effective_coordination_number": 4.5, "oxygen_bond_angstrom": 2.026, "share_of_its_oxygens_on_Si": 0.33, "share_of_its_oxygens_on_Hf": 0.44}, "Nb": {"effective_coordination_number": 4.13, "oxygen_bond_angstrom": 1.897, "share_of_its_oxygens_on_Si": 0.22, "share_of_its_oxygens_on_Hf": 0.67}}, "Si_O_Si_bridges": 43, "oxygens_on_one_Si": 10, "O_O_bonds": 0}, "structure_from_the_learned_potentials": {"cell_angstrom": [10.5, 10.5, 29.0], "elements": "Si O O Si Si Si Si O O Si Si O Si O O O O O O Si O O Si O O O O Si O Si O Si O O O O O O Si O O O Si O Si O Si Si O Si O Si Si O O Si O O O O O O O Si O Si O O O O O O O O O Hf Hf Hf O O O Hf O Hf O Hf O Hf Hf Hf O O O Hf O O Hf Hf O O Hf Hf O O O Hf O O Hf O O Hf O O O O O Hf Hf O O Hf O O Hf O O Hf Hf O O O O O O O O O O O Hf O O O Nb O Mg O O O O O O Nb O O Nb Nb O O O Mg O Nb O O O Nb O", "tags": "0001100000110101011101100110010111110111010011111000110111100100101010101212122222122221221121121121212111221112112121221122122221112112112111221111111111111111111111111", "positions_angstrom": [[0.76, 0.581, 5.743], [4.452, 4.374, 7.909], [8.65, 3.185, 6.632], [0.857, 3.822, 13.013], [9.855, 3.56, 10.282], [4.683, 7.5, 6.442], [5.706, 1.906, 5.835], [0.191, 9.733, 6.45], [2.17, 0.05, 5.09], [8.631, 1.666, 6.043], [6.259, 6.659, 10.402], [4.731, 6.931, 10.097], [9.533, 9.768, 7.592], [6.441, 5.406, 16.272], [4.379, 6.017, 5.83], [0.503, 4.024, 11.415], [1.183, 1.844, 6.668], [3.247, 1.885, 12.12], [8.889, 8.488, 12.649], [8.503, 10.108, 12.373], [5.341, 3.475, 5.571], [5.683, 10.228, 9.289], [7.484, 4.613, 12.005], [3.704, 10.429, 7.345], [3.813, 7.754, 7.798], [5.596, 1.71, 11.172], [1.692, 0.281, 10.415], [9.352, 4.511, 7.236], [2.787, 3.875, 5.932], [10.485, 5.684, 15.33], [4.206, 8.718, 5.452], [7.629, 7.434, 12.896], [10.124, 9.981, 9.078], [8.19, 5.914, 12.737], [6.619, 3.91, 13.168], [7.187, 10.168, 11.412], [7.197, 1.58, 5.293], [5.567, 10.421, 13.768], [3.227, 4.361, 9.008], [8.527, 3.652, 11.232], [8.646, 0.603, 7.285], [3.81, 3.835, 10.429], [1.56, 3.396, 6.88], [2.054, 3.38, 8.425], [3.402, 7.262, 9.278], [2.37, 4.272, 13.443], [2.615, 9.629, 11.144], [4.085, 2.286, 10.797], [2.593, 8.393, 10.075], [7.62, 7.162, 7.591], [9.89, 1.242, 5.05], [4.726, 0.668, 8.376], [5.735, 0.084, 10.888], [0.742, 2.252, 13.503], [8.622, 8.436, 7.588], [0.104, 0.508, 10.236], [7.19, 6.91, 9.116], [3.801, 1.511, 9.396], [6.62, 7.626, 11.642], [9.582, 4.357, 8.832], [0.354, 4.46, 6.6], [4.261, 10.01, 11.453], [4.675, 0.869, 5.116], [4.265, 4.461, 6.284], [9.8, 0.168, 11.609], [3.661, 10.243, 5.72], [2.596, 5.851, 9.176], [8.454, 5.859, 7.007], [2.007, 9.408, 12.572], [5.608, 1.663, 7.452], [10.218, 2.04, 9.861], [6.298, 7.531, 6.704], [1.773, 2.218, 16.344], [6.536, 1.549, 23.948], [10.453, 7.329, 17.873], [5.097, 1.548, 22.422], [6.317, 5.112, 18.304], [10.353, 5.043, 22.418], [6.21, 10.297, 22.135], [8.98, 5.042, 23.886], [3.684, 6.803, 21.943], [10.348, 1.548, 22.419], [10.373, 2.933, 18.174], [5.095, 8.549, 22.428], [3.682, 10.301, 21.94], [7.683, 10.296, 23.52], [8.942, 3.288, 21.935], [10.194, 8.893, 16.571], [7.686, 6.796, 23.52], [7.686, 3.293, 23.518], [2.987, 0.182, 14.937], [9.797, 1.592, 15.85], [3.724, 8.553, 23.9], [5.513, 7.138, 15.72], [7.754, 6.615, 18.782], [8.936, 6.798, 21.936], [3.684, 10.12, 19.817], [3.415, 9.368, 16.666], [1.284, 8.548, 23.947], [10.028, 5.063, 20.064], [2.433, 6.798, 23.525], [0.973, 1.174, 18.294], [6.219, 3.296, 22.127], [5.145, 5.149, 20.17], [10.204, 1.387, 20.279], [3.999, 3.369, 19.804], [0.969, 3.296, 22.127], [6.541, 5.044, 23.948], [7.055, 10.104, 15.3], [1.873, 0.137, 19.674], [9.792, 10.384, 18.15], [2.435, 3.296, 23.521], [8.119, 4.16, 18.379], [3.959, 4.358, 16.028], [0.962, 6.798, 22.134], [4.777, 8.48, 20.358], [0.96, 10.299, 22.134], [9.188, 3.1, 19.811], [2.431, 10.299, 23.524], [8.976, 8.548, 23.89], [7.712, 1.807, 19.654], [6.219, 1.098, 18.507], [3.726, 1.548, 23.896], [3.691, 3.294, 21.939], [2.432, 3.957, 17.139], [6.211, 6.799, 22.137], [1.289, 5.045, 23.947], [10.347, 8.548, 22.42], [5.102, 5.045, 22.423], [9.546, 5.135, 16.549], [4.889, 5.865, 14.154], [8.317, 8.967, 16.29], [8.932, 10.298, 21.933], [2.926, 5.077, 18.845], [4.782, 1.45, 20.251], [6.536, 8.547, 23.95], [7.16, 9.881, 19.247], [5.396, 9.11, 16.13], [1.283, 1.551, 23.949], [5.139, 6.762, 17.93], [3.891, 6.882, 19.455], [2.571, 2.569, 18.724], [3.729, 5.047, 23.892], [8.976, 1.543, 23.893], [4.076, 0.899, 13.605], [9.799, 8.678, 20.287], [8.915, 3.166, 16.684], [8.214, 0.266, 13.787], [0.24, 9.808, 14.736], [4.358, 0.183, 17.976], [6.905, 0.942, 16.722], [1.461, 10.164, 16.896], [1.522, 5.371, 15.908], [9.395, 5.946, 18.488], [4.709, 2.403, 14.501], [10.366, 4.71, 14.013], [8.894, 10.179, 19.838], [2.974, 5.807, 14.444], [7.232, 3.156, 15.639], [3.476, 7.453, 15.729], [5.454, 3.218, 18.384], [0.636, 8.358, 13.456], [6.467, 5.134, 10.866], [0.795, 1.105, 15.03], [6.891, 7.82, 14.29], [10.344, 7.268, 15.093], [1.991, 6.883, 13.46], [5.836, 3.922, 14.899], [3.03, 8.422, 18.471]]}, "structure_after_r2SCAN": {"cell_angstrom": [10.5, 10.5, 29.0], "elements": "Si O O Si Si Si Si O O Si Si O Si O O O O O O Si O O Si O O O O Si O Si O Si O O O O O O Si O O O Si O Si O Si Si O Si O Si Si O O Si O O O O O O O Si O Si O O O O O O O O O Hf Hf Hf O O O Hf O Hf O Hf O Hf Hf Hf O O O Hf O O Hf Hf O O Hf Hf O O O Hf O O Hf O O Hf O O O O O Hf Hf O O Hf O O Hf O O Hf Hf O O O O O O O O O O O Hf O O O Nb O Mg O O O O O O Nb O O Nb Nb O O O Mg O Nb O O O Nb O", "tags": "0001100000110101011101100110010111110111010011111000110111100100101010101212122222122221221121121121212111221112112121221122122221112112112111221111111111111111111111111", "positions_angstrom": [[0.76, 0.581, 5.743], [4.452, 4.374, 7.909], [8.65, 3.185, 6.632], [0.85, 3.66, 12.901], [9.85, 3.483, 10.222], [4.683, 7.5, 6.442], [5.706, 1.906, 5.835], [0.191, 9.733, 6.45], [2.17, 0.05, 5.09], [8.631, 1.666, 6.043], [6.24, 6.574, 10.354], [4.704, 6.847, 10.088], [9.533, 9.768, 7.592], [6.417, 5.187, 16.12], [4.379, 6.017, 5.83], [0.511, 3.943, 11.318], [1.183, 1.844, 6.668], [3.279, 1.813, 12.086], [8.889, 8.329, 12.532], [8.515, 9.954, 12.281], [5.341, 3.475, 5.571], [5.689, 10.193, 9.232], [7.452, 4.472, 11.89], [3.704, 10.429, 7.345], [3.813, 7.754, 7.798], [5.632, 1.644, 11.125], [1.707, 0.246, 10.391], [9.352, 4.511, 7.236], [2.787, 3.875, 5.932], [10.473, 5.521, 15.184], [4.206, 8.718, 5.452], [7.644, 7.272, 12.832], [10.156, 9.918, 9.059], [8.167, 5.742, 12.662], [6.506, 3.751, 12.969], [7.219, 10.05, 11.297], [7.197, 1.58, 5.293], [5.566, 10.181, 13.63], [3.233, 4.341, 9.012], [8.522, 3.507, 11.169], [8.646, 0.603, 7.285], [3.833, 3.808, 10.426], [1.56, 3.396, 6.88], [2.054, 3.38, 8.425], [3.394, 7.216, 9.255], [2.354, 4.126, 13.318], [2.634, 9.589, 11.086], [4.121, 2.257, 10.79], [2.577, 8.345, 10.044], [7.62, 7.162, 7.591], [9.89, 1.242, 5.05], [4.726, 0.668, 8.376], [5.77, 0.024, 10.829], [0.723, 2.083, 13.33], [8.622, 8.436, 7.588], [0.12, 0.452, 10.206], [7.174, 6.92, 9.103], [3.803, 1.502, 9.388], [6.594, 7.495, 11.624], [9.582, 4.357, 8.832], [0.354, 4.46, 6.6], [4.28, 9.961, 11.374], [4.675, 0.869, 5.116], [4.265, 4.461, 6.284], [9.823, 0.05, 11.564], [3.661, 10.243, 5.72], [2.572, 5.821, 9.156], [8.454, 5.859, 7.007], [2.083, 9.365, 12.543], [5.608, 1.663, 7.452], [10.212, 1.965, 9.794], [6.298, 7.531, 6.704], [1.767, 2.065, 16.122], [6.479, 1.356, 23.744], [10.427, 7.15, 17.698], [5.041, 1.354, 22.218], [6.292, 4.926, 18.14], [10.296, 4.85, 22.214], [6.153, 10.103, 21.931], [8.924, 4.849, 23.682], [3.627, 6.61, 21.738], [10.291, 1.354, 22.215], [10.358, 2.77, 17.977], [5.038, 8.356, 22.224], [3.625, 10.108, 21.736], [7.626, 10.103, 23.316], [8.885, 3.094, 21.73], [10.17, 8.727, 16.415], [7.629, 6.602, 23.316], [7.629, 3.099, 23.314], [2.99, -0.003, 14.835], [9.803, 1.396, 15.698], [3.668, 8.36, 23.696], [5.492, 6.936, 15.6], [7.711, 6.438, 18.58], [8.879, 6.604, 21.731], [3.641, 9.927, 19.627], [3.394, 9.188, 16.506], [1.227, 8.355, 23.743], [9.995, 4.875, 19.889], [2.376, 6.604, 23.32], [0.943, 0.992, 18.119], [6.162, 3.103, 21.923], [5.104, 4.958, 19.98], [10.18, 1.205, 20.074], [3.958, 3.177, 19.607], [0.912, 3.102, 21.923], [6.484, 4.85, 23.744], [7.03, 9.918, 15.194], [1.831, -0.074, 19.478], [9.756, 10.214, 17.962], [2.378, 3.102, 23.317], [8.092, 3.975, 18.205], [3.944, 4.188, 15.846], [0.905, 6.604, 21.93], [4.735, 8.282, 20.16], [0.903, 10.105, 21.93], [9.166, 2.911, 19.61], [2.374, 10.105, 23.32], [8.92, 8.354, 23.686], [7.697, 1.597, 19.468], [6.18, 0.928, 18.327], [3.669, 1.355, 23.692], [3.634, 3.101, 21.734], [2.408, 3.778, 16.94], [6.154, 6.605, 21.932], [1.232, 4.852, 23.743], [10.29, 8.355, 22.216], [5.045, 4.852, 22.219], [9.53, 4.976, 16.396], [4.892, 5.694, 14.005], [8.295, 8.784, 16.172], [8.875, 10.105, 21.729], [2.896, 4.877, 18.658], [4.741, 1.26, 20.059], [6.48, 8.353, 23.746], [7.107, 9.688, 19.02], [5.38, 8.907, 16.009], [1.227, 1.358, 23.744], [5.097, 6.562, 17.752], [3.842, 6.693, 19.273], [2.544, 2.376, 18.52], [3.673, 4.853, 23.688], [8.919, 1.349, 23.689], [4.075, 0.668, 13.483], [9.714, 8.481, 20.076], [8.921, 2.999, 16.486], [8.204, 0.089, 13.696], [0.22, 9.617, 14.583], [4.334, -0.0, 17.798], [6.885, 0.814, 16.548], [1.435, 10.0, 16.726], [1.516, 5.227, 15.737], [9.361, 5.776, 18.317], [4.756, 2.136, 14.424], [10.341, 4.521, 13.893], [8.83, 9.997, 19.636], [2.979, 5.675, 14.27], [7.29, 3.003, 15.381], [3.449, 7.276, 15.566], [5.429, 3.026, 18.199], [0.678, 8.204, 13.308], [6.5, 5.034, 10.716], [0.789, 0.917, 14.857], [6.923, 7.627, 14.23], [10.333, 7.096, 14.91], [2.03, 6.748, 13.24], [5.818, 3.716, 14.741], [2.987, 8.233, 18.297]]}, "run_times": ["melt and quench of 2 cells with the learned potential PET-MAD, 64 runs (169 atoms): 3,470 to 7,090 s each on 4 vCPUs (AMD EPYC, Intel Xeon).", "r²SCAN relaxation, 128 runs (169 atoms): 114 to 1,054 s each on 16 vCPUs (AMD EPYC, Intel Xeon).", "HSE06 single point, 4 runs (169 atoms): 475 to 845 s each on 16 vCPUs (AMD EPYC, Intel Xeon)."]}